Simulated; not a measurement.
{"formula": "InGa3P4", "space_group": "P-43m", "property": "pair of antisites", "of": {"defect": "Ga and In on each other's sites", "charge": 0}, "method": {"name": "r²SCAN supercell, relaxed in a fixed cell", "program": "dft", "known_error": "It wasn't checked against measurement; in seven tests a larger cell changed it by up to 0.34 eV, and may change it by more where the two atoms aren't neighbours or leave their sites."}, "notes": ["Two nearby atoms of unlike elements, from among Ga and In, were exchanged in a supercell of 64 atoms that repeats every 11.1 Å, and all atoms were relaxed in the fixed cell.", "Only the neutral defect was calculated, though in a crystal with a gap a charged one may cost less.", "The remaining notes are on the crystal's structure and ground state.", "The gap in r²SCAN is typically 20 to 30% too narrow, by our tests."], "values": {"energy_to_exchange_two_nearby_atoms_eV": -0.13}, "structure": {"cell": {"a": 5.566}, "sites": [["In", "1a", 0, 0, 0], ["Ga", "3c", 0, 0.5, 0.5], ["P", "4e", 0.2602, 0.2602, 0.2602]], "relaxed_in": "r²SCAN", "starting_structure": "an ordered model of a disordered alloy, made by putting other elements into a structure from the Materials Project or the Crystallography Open Database and relaxing it with the learned potential PET-OMat"}, "ground_state": {"method": "r²SCAN", "program": "dft", "energy_above_hull_meV_per_atom": 25, "magnetic_order": "none"}, "notes_on_the_results": {"notes": ["The pair is Ga–In (3.94 Å), whose exchange takes −0.13 eV. Since that is below zero, the crystal is lower with some atoms exchanged than in this order.", "The mean distance to the atoms that were nearest to each site goes from 2.38 to 2.53 Å with In on Ga's site (4 P) and from 2.51 to 2.37 Å with Ga on In's site (4 P).", "The crystal's gap in r²SCAN is 1.60 eV, and the swap leaves no level deep in it, and no free electrons or holes.", "A learned potential (PET-OMat) gave DFT its first guess, and found no other low minimum by pushing the atoms around this pair, leaving aside any in which it goes back."]}, "run_times": {"this_property": ["The learned potential PET-OMat, relaxations of a supercell with an antisite pair (64 atoms, 1 defect position): 21 s on 16 vCPUs (AMD EPYC).", "r²SCAN relaxation in a fixed cell, 2 runs (64 atoms, 4 k-points, 4 steps): 16 to 17 s each on 16 vCPUs (AMD EPYC).", "r²SCAN single point, 3 runs (64 atoms): from 25 s (4 k-points, spin-polarised) to 41 s (3×3×3 k-mesh) on 16 vCPUs, summing to 97 s.", "r²SCAN single point, 2 runs (8 atoms): 6 s (32 k-points) and 8 s (6×6×6 k-mesh) on 4 vCPUs (AMD EPYC).", "Together these used 41 vCPU-minutes.", "Its runs, timed or not, include those on the perfect crystal."]}}